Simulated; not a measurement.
{"formula": "VMn2Si6", "space_group": "C222", "property": "Bader charges", "method": {"name": "r²SCAN, with Bader's analysis of the density", "program": "our DFT code", "known_error": "In our tests on over 100 crystals, our DFT code's and VASP's mean charges of an element differed by 0.01 e in the median, and by about 0.3 e at most, in perchlorates, where our DFT code's match a calculation with all the electrons."}, "notes": ["A Bader charge is not an oxidation state: in a salt it's usually smaller, and in an alloy it also counts how the atoms share the space.", "Our own script averages the atoms' charges, and gives any maximum of the density on a bond between two like atoms of a non-metal or metalloid to those atoms.", "Electrons between the atoms, as in an electride, count as an atom's unless the density has a maximum there.", "The remaining notes are on the crystal's structure and ground state.", "r²SCAN can give a metal moments that are too large, or that the real one lacks, and can choose the wrong order."], "values": {"mean_charges_e": {"V": 0.82, "Mn": 0.15, "Si": -0.19}, "mean_basin_volumes_Å3": {"V": 9.3, "Mn": 10.5, "Si": 12.6}}, "structure": {"cell": {"a": 4.421, "b": 7.528, "c": 6.357}, "sites": [["V", "2a", 0, 0, 0], ["Mn", "4k", 0.25, 0.25, 0.667], ["Si", "4g", 0, 0.3328, 0], ["Si", "8l", 0.2491, 0.4158, 0.3346]], "relaxed_in": "r²SCAN", "starting_structure": "a calculated one from the Alexandria database"}, "ground_state": {"method": "r²SCAN", "program": "our DFT code", "energy_above_hull_meV_per_atom": 57, "magnetic_order": "antiferromagnetic"}, "run_times": {"this_property": ["Our DFT code, r²SCAN single point with Bader charges (18 atoms, 480 k-points, spin-polarised): 52 s on 16 vCPUs (AMD EPYC)."]}}